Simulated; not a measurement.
{"formula": "LaAl3", "space_group": "P6_3/mmc", "property": "phonon-limited electrical resistivity", "method": {"name": "Harmonic phonons and their coupling to the electrons by linear response in r²SCAN, without spin–orbit coupling, and then the Boltzmann equation, whose result our own script scales to the converged plasma energy", "program": "dft", "known_error": "In our tests it gave 0.35 to 1.6 times the measured resistivities of 37 compounds, and typically 0.85 times."}, "notes": ["The mesh of phonons stands for a supercell 13 Å wide. The electrons' smearing of 0.4 eV, with which the phonons were calculated, can hide a weak charge-density wave. For the sums over the Fermi surface, the phonons and their coupling were interpolated onto a much denser mesh.", "The resistivity that is given without an axis is the inverse of the conductivity's mean over directions, the mean free path is a mean too, and the plasma energy a root mean square.", "In our tests on 20 superconductors, λ in r²SCAN was typically 1.5 times the value inferred from experiment."], "caution": "The crystal's structure or ground state is in some doubt; see the notes after the results.", "values": {"resistivity_300K_microohm_cm": 25, "resistivity_by_axis_300K_microohm_cm": {"a": 42, "c": 14}, "resistivity_rise_300K_percent_per_K": 0.39, "resistivity_77K_microohm_cm": 2.9, "resistivity_of_8nm_wire_along_best_of_three_axes_300K_microohm_cm": 20, "current_weighted_mean_free_path_300K_nm": 11, "drude_lifetime_300K_fs": 16, "electronic_thermal_conductivity_by_wiedemann_franz_300K_W_per_m_K": 29, "plasma_energy_eV": 3.5, "plasma_energy_by_axis_eV": {"a": 2.7, "c": 4.8}, "root_mean_square_fermi_speed_1e6_m_per_s": 0.55, "states_of_both_spins_at_fermi_level_per_eV_per_atom": 0.36, "electron_phonon_coupling_lambda": 0.28, "transport_electron_phonon_coupling": 0.28, "phonon_energy_below_which_half_of_the_transport_coupling_lies_meV": 24, "phonon_energy_below_which_half_of_the_resistivity_at_77K_lies_meV": 14}, "structure": {"cell": {"a": 6.732, "c": 4.57}, "sites": [["La", "2c", "1/3", "2/3", 0.25], ["Al", "6h", 0.8638, 0.7276, 0.25]], "relaxed_in": "r²SCAN", "starting_structure": "a calculated one from the Materials Project"}, "ground_state": {"method": "r²SCAN", "program": "dft", "energy_above_hull_meV_per_atom": 0, "magnetic_order": "none"}, "notes_on_the_results": {"notes": ["In μΩ cm, the resistivity is 1207 times the transport coupling, λ_tr, over the square of the plasma energy in eV, times 0.92 for how fully 300 K excites the phonons, and times 1.00 for the rest: the current favours the states that scatter least, and the bands change within kT of the Fermi level. The rise with temperature and the value at 77 K are by Ziman's formula, which at 77 K lay 10 to 80% above the full Boltzmann equation in our tests.", "The wire is a square one along c, the best of three directions at right angles, whose walls scatter every electron diffusely. Wires in other directions may differ: in our two tests on cubic metals, they gave up to 7% more in NiAl, and about twice as much in ReO₃.", "The mean free path isn't scaled to the converged plasma energy, and its convergence with the mesh for the Fermi surface wasn't checked. With an eighth of the points on the mesh for the Fermi surface, the resistivity comes out within 1%, and the wire's differs by 21%. The density of states on the mesh for the Fermi surface is 3% below the converged one, so λ is probably about as much too low. The figure that is given for the states at the Fermi level is the converged one, and not the mesh's. The phonons' own mesh wasn't refined. At q = (0, 0, 0.5) and q = (0.5, 0, 0.5) in the reciprocal axes of the cell that is given, where a distortion would double the primitive cell, the phonons are merely interpolated, so an instability there could be missed.", "The remaining notes are on the crystal's structure and ground state.", "Learned potentials relaxed some other structures of this formula and put them higher, and DFT didn't calculate them, so one may still be lower."]}, "run_times": {"this_property": ["r²SCAN single point, 2 runs (8 atoms): 8 s (704 k-points) and 9 s (80 k-points) on 4 vCPUs (Intel Xeon).", "r²SCAN relaxation, 2 runs (8 atoms): 10 s (704 k-points, 5 steps) and 13 s (288 k-points, 4 steps) on 4 vCPUs (Intel Xeon).", "r²SCAN DFPT electron–phonon coupling with its ground state, Boltzmann resistivity and Eliashberg equations (8 atoms, 324 k-points, 12-point q-mesh, 6,144-point fine k- and q-mesh): 18 min on 16 vCPUs (AMD EPYC).", "Together these used 4.8 vCPU-hours."]}}